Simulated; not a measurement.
{"formula": "C2HN3", "space_group": "Cmc2_1", "property": "spin–orbit splittings at the band edges", "method": {"name": "r²SCAN with spin–orbit coupling", "program": "dft", "known_error": "In our tests on 11 semiconductors with no atom heavier than tellurium, r²SCAN's split-off energies were typically 5% under the measured ones (in Carrier and Wei, arXiv:cond-mat/0403409), while its gaps are usually too narrow, and its spin splittings have had only one test against measurement (Sakano et al., arXiv:1205.3005)."}, "notes": ["The bands, and so the gap, were made self-consistent with spin–orbit coupling, with no atom moved.", "Coordinates of k are in the reciprocal axes of the conventional cell.", "The remaining notes are on the crystal's structure and ground state.", "The gap in r²SCAN is typically 20 to 30% too narrow, by our tests."], "caution": "The crystal's structure or ground state is in some doubt; see the notes after the results.", "structure": {"cell": {"a": 7.628, "b": 4.489, "c": 4.035}, "sites": [["C", "8b", 0.171, 0.1595, 0], ["H", "4a", 0, 0.3872, 0.2992], ["N", "4a", 0, 0.2814, 0.0748], ["N", "8b", 0.1983, 0.1355, 0.6423]], "relaxed_in": "r²SCAN", "starting_structure": "a calculated one from the Open Quantum Materials Database"}, "values": {"r²SCAN_gap_without_the_coupling_eV": 4.99, "r²SCAN_gap_with_the_coupling_eV": 4.99, "valence_top_at": "zone-boundary point k = (0.5, 0.5, 0)", "conduction_bottom_at": "Γ", "valence_spin_splitting_meV": 0, "valence_spin_splitting_coefficient_α_eV_Å": "under 0.05", "conduction_spin_splitting_meV": 0, "conduction_spin_splitting_coefficient_α_eV_Å": "under 0.05"}, "ground_state": {"method": "r²SCAN", "program": "dft", "energy_above_hull_meV_per_atom": 336, "magnetic_order": "none"}, "notes_on_the_results": {"notes": ["Without the coupling, neither edge is a threefold level that lies clear of the other bands, so no split-off energy is given.", "Spins at the valence edge: the band's two branches lie within 1 meV of each other. Near the zone-boundary point k = (0.5, 0.5, 0) they have no splitting that is linear in k, or one with a coefficient under 0.05 eV Å.", "Spins at the conduction edge: the band's two branches lie within 1 meV of each other. Near Γ they have no splitting that is linear in k, or one with a coefficient under 0.05 eV Å.", "The remaining notes are on the crystal's structure and ground state.", "Another structure of this formula, one from the Materials Project in space group P-1, whose strongest bonds, judged by their lengths, form chains, lies 261 meV per atom below the crystal."]}, "run_times": {"this_property": ["r²SCAN+SOC single point with band energies (12 atoms, 120 k-points, with a search for the band edges over many further k-points): 10 s on 16 vCPUs (AMD EPYC)."]}}